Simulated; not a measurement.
{"fragment": "Si2H6", "formula": "Si2H6", "covered_by": "N(CH3)2*, 3 in the cell, or 2.7 a nm²", "face": "Mo(110)", "about": "Part of a network of reactions for the thermal atomic layer deposition of Mo on itself. The slab was cut from the crystal at rev-vdW-DF2's lattice (a = 3.149 Å), and is 6.7 Å thick, with its lowest 50% of atoms held. In rev-vdW-DF2's tests of this slab with Cl, CO and an adatom, a finer k-mesh than the energies' moved an energy of adsorption by up to 0.03 eV (1.5%), a wider cell (where the site was the same) by 0.02 eV (0.8%), and more held layers by 0.02 eV (0.9%), where the percentages are of those energies' mean size. ", "method": "Plane-wave PAW DFT in our DFT code. rev-vdW-DF2 made the structures and vibrations, from starts that learned potentials proposed, and r²SCAN+rVV10, optB88-vdW and RPBE are single points on those structures. optB88-vdW is close kin to rev-vdW-DF2, so their agreement shows little. RPBE has no dispersion, so it binds large fragments too weakly, to the slab and to each other. A star marks what is adsorbed. Energies are electronic, with no zero-point energy unless they say so. PET-MAD ran with D3 dispersion. The slab is Mo64, with its lowest 32 atoms held, in a cell of 1.12 nm² by 27.5 Å, with a dipole correction. Its k-mesh is 2×2 shifted for structures and 3×3 for energies, which are extrapolated from a Gaussian smearing of 0.2 eV. Each energy had a search for lower electronic states. rev-vdW-DF2's also tested for a magnet, and the other methods have spin only where it found one. In a bond or a structure the slab's atoms are marked (s) and the layer's (l), and z is from the slab's highest atom under the layer alone. Atoms count as bonded within 1.22 times the sum of their covalent radii plus 0.1 Å, and hollows of different stacking aren't told apart. The layer's copies are spectators, and whatever the equation names is added to them. Every structure has that same count, which stay whole on the slab but are arranged anew, and its energy is taken against the layer alone, as its own search arranged it, which needn't be the lowest way. What is added can squeeze the spectators into the rest of a small cell, which can cost more than on a wide face at this coverage. Only a metal atom that is added, bare or in a complex, may bond to spectators, and not if one of its ligands is their like. Any other bond to one counts as another species, and so as another step. Whether such a layer would form, or last at a process's temperature, isn't tested here.", "the_layer_alone_in_rev-vdW-DF2": {"copies_by_their_bonds": {"N to 2 Mo": 3}}, "known_errors": ["Against 9 binding energies of H, O and small molecules on Ru, Rh and Ir, derived from measurements, the mean absolute error was 0.33 eV (29% of the mean size) in rev-vdW-DF2, 0.49 (43%) in r²SCAN+rVV10, 0.33 (29%) in optB88-vdW and 0.29 (25%) in RPBE. In rev-vdW-DF2, all of them were too strong. RPBE's error is mostly that of NH₃ and two alkanes, which it binds too weakly or not at all. In rev-vdW-DF2, 7 differences between them of over 0.2 eV (0.61 on average) were 25% off, and 100% had the right sign. So rev-vdW-DF2 missed our pass mark (0.2 eV and 25%, with differences under 50% off and 85% right in sign). Trends between faces are barely tested. No measured case had a halogen, a precursor or a large ligand, or was on Mo or a compound.", "That check is of clean faces. Among spectators only two values were checked, water's binding among O on Ru and CO's barrier to burning among O on Rh (with 0.44 of a layer, against the measured 0.5), and the mean absolute error was 0.18 eV (20% of the mean size) in rev-vdW-DF2, 0.33 (37%) in r²SCAN+rVV10, 0.18 (21%) in optB88-vdW and 0.27 (30%) in RPBE. These are too few for a pass.", "A lower arrangement may exist. A fragment that is no step's reactant has seldom had such a start.", "Of 161 random states and tops on covered faces, a search twice as long from another seed found one lower by over 0.1 eV for 29 (18%), by 1.12 eV at most, and only a higher one for 25. It found one for 1 of the 2 that had none.", "In 14 random cases with no spin in the narrower cells, VASP's r²SCAN+rVV10 gave the saddles' heights over their two ends within 0.008 eV of this program's on average (1.0% of their mean size), and 0.04 eV at worst."], "search": "The learned potential PET-MAD relaxed 56 starts, and then 32 changes to the lowest. The starts brought the free molecule down onto the layer or into a hole in it, so a lower form may lie behind a barrier. Some were set aside, as it broke up (42 starts). Another learned potential relaxed the lowest again. DFT relaxed 5 of the proposed structures.", "outcome": "No minimum was found in which it and the layer both stay whole, with no bond between them that would count as another species. In rev-vdW-DF2 the lowest of the starts that broke gave SiH2SiH2* + 2 H*.", "run_times": ["a search for a fragment's layers with the learned potential PET-MAD (136 atoms): 2,316 s on 16 vCPUs (AMD EPYC).", "anneals by molecular dynamics, and relaxations with a learned potential, and not DFT (91 atoms): 99 s on one shared H100.", "relaxations with a learned potential, and not DFT, 2 runs (91 to 99 atoms): 2 s each on one shared H100.", "rev-vdW-DF2 relaxation of a slab in our DFT code, 9 runs (91 to 99 atoms): 76 to 1,137 s each on 16 vCPUs (AMD EPYC, Intel Xeon).", "rev-vdW-DF2 single point on a slab in our DFT code, with a search for lower electronic states, 3 runs (91 atoms): 42 to 275 s each on 16 vCPUs (AMD EPYC).", "a search for a fragment's poses with the learned potential PET-MAD (72 atoms): 119 s on 16 vCPUs (AMD EPYC).", "a search for a fragment's poses among spectators with the learned potential PET-MAD (99 atoms): 424 s on 16 vCPUs (AMD EPYC).", "r²SCAN+rVV10 single point on a slab in our DFT code, with a search for lower electronic states (91 atoms): 344 s on 16 vCPUs (Intel Xeon).", "optB88-vdW single point on a slab in our DFT code, with a search for lower electronic states (91 atoms): 96 s on 16 vCPUs (Intel Xeon).", "RPBE single point on a slab in our DFT code, with a search for lower electronic states (91 atoms): 57 s on 16 vCPUs (AMD EPYC)."]}